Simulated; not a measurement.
{"formula": "Ca2RuPdSn4", "space_group": "Amm2", "property": "optical response and colour of a metal", "method": {"name": "r²SCAN", "program": "dft", "known_error": "In our tests on 21 metals, its reflectance near 633 nm missed the measured one by 4 percentage points in the median, but by 19 to 28 in copper, TiN and AuAl₂, and in an earlier test by 38 in VN."}, "notes": ["The spectrum is that of independent particles, without local fields or spin–orbit coupling. The free electrons' damping isn't calculated, but taken as 0.1 eV. The transitions between bands are smeared by 0.1 eV, and their lifetimes, which would smooth peaks and dips, are left out.", "A reflectance is a flat surface's at normal incidence, and the colour is that of its mirror reflection in daylight. They and ε are means over polarisations. The film is free-standing and has that mean ε, and the sunlight is AM1.5G. The sphere is far smaller than the wavelength, and a value for a range is a mean over photon energy.", "The lowest plasmon is taken as the first energy at which ε₁ rises through zero with an ε₂ under 2, or under 5 if that zero is sharp. The strongest peak of energy loss can lie far higher. Over 8 eV ε₁ often grazes zero, so the plasmon can be many eV wide, and another zero could have counted. Its energy hasn't been tested against measurement."], "values": {"unscreened_plasma_energy_of_free_electrons_eV": 3.76, "least_unscreened_plasma_energy_over_polarisations_eV": 3.28, "polarisation_of_plasmon_and_onset": "along b", "lowest_plasmon_eV": 14.14, "interband_onset_eV": null, "reflectance_percent": {"450 nm": 48, "550 nm": 47, "633 nm": 46, "650 nm": 47}, "permittivity_at_633_nm": {"ε1": 2.7, "ε2": 15}, "interband_ε2": {"0.5 eV": 59, "0.75 eV": 35, "1 eV": 25, "1.25 eV": 22, "1.5 eV": 16, "2 eV": 15, "3 eV": 13, "5 eV": 8.3}, "colour_CIELAB": {"L*": 74, "a*": -2, "b*": -1, "C*": 2}, "sunlight_absorbed_by_an_opaque_piece_percent": 46, "daylight_through_a_10_nm_film_percent": 27, "width_of_hyperbolic_range_eV": 0.0, "absorption_of_a_small_sphere_in_water_um2_per_um3": {"400 to 700 nm": 16, "700 to 1350 nm": 7.4}, "mean_interband_ε2_from_800_to_2500_nm": 29}, "structure": {"cell": {"a": 7.496, "b": 4.382, "c": 10.991}, "sites": [["Ca", "2a", 0, 0, 0], ["Ca", "2b", 0.5, 0, 0.1339], ["Ru", "2a", 0, 0, 0.2758], ["Pd", "2b", 0.5, 0, 0.8564], ["Sn", "4c", 0.1996, 0, 0.7108], ["Sn", "4c", 0.2947, 0, 0.423]], "relaxed_in": "r²SCAN", "starting_structure": "a calculated one from the Open Quantum Materials Database"}, "ground_state": {"method": "r²SCAN", "program": "dft", "energy_above_hull_meV_per_atom": 5, "magnetic_order": "none"}, "notes_on_the_results": {"notes": ["The free electrons' plasma energy is 3.76 eV (3.3 along a, 4.5 along b and 3.3 along c). The plasmon is given for light polarised along b, where the crystal conducts best. That polarisation's ε₁ first rises through zero at 1.69 eV, but with an ε₂ of 11 that is too damped to count as a plasmon. The lowest zero that is sharp, or has little loss, is the plasmon at 14.14 eV.", "For light polarised along b, the ε₂ of the transitions between bands is already over 1 at 0.3 eV, the lowest energy that is looked at, so no onset is given. A clear window, in which it stays under 1 just above the plasmon, is looked for only where the plasmon lies under 5 eV.", "At 633 nm, depending on the polarisation, it reflects 49% along a, 41% along b and 50% along c, a contrast of 9 points.", "The absorption of a small sphere of it in water has no strong, clear peak between 0.5 and 5 eV, but rises to 64 μm² per μm³ by 5 eV. The sphere's plasmon needs ε₁ near −3.5 and a small ε₂.", "From 2.49 eV to 4.72 eV, ε₁ is negative for one polarisation and positive for another, and that is the widest of several such stretches. But to count as hyperbolic it has to be larger in size than ε₂ in both, and no such range is 0.05 eV wide. Within that stretch it comes nearest at 3.72 eV, where ε is −4.0 + 14i along a, 2.6 + 9.5i along b and 0.00 + 9.8i along c."]}, "run_times": {"this_property": ["r²SCAN single point with independent-particle optics (8 atoms, 320 k-points, 80-point k-mesh for the optics, 128 bands, k·p interpolation between the k-points): 90 s on 4 vCPUs (AMD EPYC)."]}}